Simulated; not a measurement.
{"film": "amorphous In–Ga–Zn oxide (In:Ga:Zn = 3:1:1)", "atoms_in_a_cell": {"In": 42, "Ga": 14, "Zn": 14, "O": 98}, "method": "Plane-wave PAW calculations in our DFT code, on periodic amorphous cells of about 72 metal atoms, which a learned potential quenched and r²SCAN relaxed. The other methods are single points there, and the nuclei are at rest. DD-PBE0 has 1/ε∞ of exact exchange, and HISS is a double range-separated hybrid. DD-RSH-CAM has Thomas and Fermi's range here, counting the d shells, which isn't fitted to ε(q) as the published method's is. In the gaps that share is 0.26 and that range 1.28 Å⁻¹, while for ε∞ DD-PBE0's share is 1.11 over r²SCAN's ε∞ of the cell. The structures are from the one k-point (¼, ¼, ¼), and the levels and masses from a 2×2×2 mesh that includes Γ. Permittivities are by perturbation theory, with the field on a shifted 2×2×2 mesh. The middle of the smooth cutoff is at 540 eV, or 510 in the hybrids and 570 in TASK, and the ageing's trials were at 330.", "film's_making": "The film is modelled by 8 cubic, periodic and stoichiometric cells of 168 atoms, with no surface and no hydrogen of their own. A learned potential cooled each from a melt, at 10 K/ps from 1,900 to 700 K, at no pressure. r²SCAN relaxed the cells to zero pressure, though a cube keeps a shear stress of about 1 GPa, and aged them: it put a vacancy (neutral, and +2) or a proton at each O, or a hydride beside each metal atom, relaxed, undid that and relaxed again, and kept any form that was over 0.04 eV lower with no O–O or metal–metal bond. A wider search can still find lower ones. A sputtered or ALD film isn't made so, and its structure may differ.", "definitions": "The gap is from the highest filled level to the lowest empty one. The former is a localised tail state, so it isn't a Tauc gap. An edge's zero is the electrostatic potential within 0.5 Å of the O nuclei, less the free atom's, as a mean. It depends on the PAW datasets, so only changes between films in one method mean anything. Those aren't band offsets, since the zero moves with O's neighbours, as a core level does. The mass is the mean of three at the conduction band's minimum, with no carriers. The ions' part is harmonic and at fixed strain, and one soft mode can raise it greatly, so a film's is its cells' median. A metal atom is bonded to each O within 2.65 Å for In, 2.4 for Ga and 2.5 for Zn. The number of atoms that a state is spread over is the inverse of the sum of their shares' squares. Bragg strength is the mean of the three largest |⟨exp(ik·r)⟩|², and crystal-like atoms are counted by Steinhardt's q₆, each for the more ordered of the cations and the anions. A cell that passed 0.35 or 25% was dropped.", "known_errors": "In one cell of InGaZnO₄, Γ alone gave gaps within 0.05 eV (1.1%) of this mesh's in r²SCAN, TASK, HSE06, PBE0, DD-RSH-CAM and G₀W₀, and finer meshes raised r²SCAN's ε∞ by 0.4%. G₀W₀'s gap there, at Γ, was 21% wider from HSE06 than from r²SCAN. Before any ageing, eight cells of InGaZnO₄ that were three times as large had mean gaps at Γ 11 ± 4% narrower in r²SCAN and 7 ± 2% in HSE06 than eight of this size (with standard errors). So the gap isn't converged in size, probably since a larger cell holds a deeper tail state. In r²SCAN those cells were 1.3 ± 0.8% denser, and their mean bonds 0.1 to 0.2% longer. For ten cells drawn at random across the films, r²SCAN in VASP (at 600 eV, with its own PAW datasets) gave gaps at Γ 1.2 to 2.7% narrower than our DFT code's, and pressures of 0.8 to 1.1 GPa, which our DFT code's stiffnesses turn into 0.8 to 1.2% more volume. With harder datasets, at 750 eV and Γ alone, one of them had −0.6 GPa.", "lab_check": "Against measured films, r²SCAN's densities of InGaZnO₄, In₂O₃ and Ga₂O₃ were 2.3% off and the peaks of six bond lengths 0.9% (root mean squares), within our bars of 5 and 2%. Ten measured gaps, of eight compositions from In:Ga:Zn 1:0:1 to Ga₂O₃, were compared with the nearest of ours. On average HSE06's were 21% too narrow, which misses our bar of 15%, r²SCAN's 56%, TASK's 25% and those of G₀W₀ on r²SCAN 6%, while HISS's were 8% too wide, DD-PBE0's 9% and DD-RSH-CAM's 34%. A measured gap is an extrapolated onset, which leaves out the tail states that set these. HSE06's changes with composition were off by 18% of the measured changes (0.14 eV), within our bar of 50%. With no bar set, for InGaZnO₄ and Ga₂O₃ the root of DD-PBE0's ε∞ was 3 to 5% under the refractive index at 620 to 980 nm, and that ε∞ with the ions' part was 1 and 10% over the static permittivity. The masses and edges weren't checked.", "cell": 2, "structure_in_r²SCAN": {"cube's_side_Å": 12.9117, "positions_Å": ["In 3.178 10.033 12.689", "In 11.616 1.022 9.783", "In 12.184 7.449 9.656", "In 4.424 0.201 11.152", "In 2.266 0.789 8.870", "In 12.182 0.124 4.596", "In 4.171 4.158 2.893", "In 9.172 12.422 6.231", "In 1.535 2.022 3.136", "In 0.899 5.191 1.471", "In 9.419 12.210 12.132", "In 1.345 6.071 4.324", "In 8.087 0.723 9.348", "In 9.265 3.693 1.678", "In 2.162 7.075 7.426", "In 3.936 0.749 1.465", "In 3.552 4.006 6.228", "In 8.312 7.226 4.275", "In 6.379 10.743 10.036", "In 9.544 12.442 2.369", "In 9.571 9.784 9.874", "In 12.770 11.575 1.466", "In 5.565 8.698 2.869", "In 2.820 3.317 12.590", "In 7.409 7.368 9.216", "In 7.052 1.497 1.445", "In 12.379 4.623 11.598", "In 5.455 12.454 7.468", "In 2.257 7.063 11.345", "In 11.805 3.698 4.157", "In 0.734 9.937 4.888", "In 12.620 5.048 7.038", "In 11.978 10.892 7.793", "In 10.909 6.471 1.694", "In 3.693 6.910 1.111", "In 12.136 1.731 0.624", "In 0.806 10.601 10.472", "In 9.070 5.077 6.661", "In 3.672 8.799 5.365", "In 6.092 11.285 0.857", "In 3.353 0.773 5.293", "In 9.074 6.456 11.852", "Ga 7.164 6.028 1.493", "Ga 5.037 2.599 8.916", "Ga 6.737 3.865 3.984", "Ga 9.587 8.905 6.916", "Ga 0.839 1.944 6.675", "Ga 2.521 10.653 7.428", "Ga 1.366 0.141 12.161", "Ga 11.357 9.121 12.543", "Ga 5.967 8.312 12.229", "Ga 7.026 2.147 6.690", "Ga 10.145 4.737 9.533", "Ga 11.306 7.305 4.858", "Ga 9.468 2.835 11.697", "Ga 4.801 6.012 8.412", "Zn 5.383 5.553 11.593", "Zn 6.244 2.694 11.841", "Zn 8.120 10.265 3.929", "Zn 10.576 2.457 6.974", "Zn 10.994 9.643 3.054", "Zn 6.600 9.058 6.817", "Zn 0.851 8.604 1.877", "Zn 9.170 2.081 4.416", "Zn 4.041 8.683 9.471", "Zn 2.996 11.071 2.938", "Zn 7.409 4.268 9.281", "Zn 8.562 9.039 1.015", "Zn 6.258 12.306 3.982", "Zn 5.716 6.335 5.739", "O 6.075 7.254 7.625", "O 9.966 3.625 5.326", "O 10.062 1.095 8.307", "O 3.945 6.214 6.605", "O 8.025 12.454 0.773", "O 4.885 8.813 0.831", "O 2.627 2.114 7.077", "O 2.599 9.235 10.765", "O 6.452 10.550 2.933", "O 12.733 11.522 5.966", "O 8.779 4.350 10.837", "O 0.847 0.516 1.202", "O 10.872 6.081 10.605", "O 12.288 5.963 0.258", "O 4.322 7.121 11.916", "O 2.132 8.257 0.471", "O 0.662 3.407 0.038", "O 3.835 11.471 1.166", "O 3.389 8.991 7.577", "O 5.336 5.836 1.879", "O 1.720 7.912 5.400", "O 5.595 1.040 12.732", "O 12.553 8.870 11.152", "O 3.743 1.806 9.908", "O 7.853 4.842 2.889", "O 5.205 4.606 4.777", "O 12.059 9.557 1.278", "O 10.260 10.377 11.784", "O 10.175 7.468 3.376", "O 0.831 4.102 3.311", "O 1.000 10.229 8.365", "O 8.302 12.224 4.293", "O 7.436 7.724 2.395", "O 5.649 8.206 5.008", "O 4.562 4.174 8.110", "O 8.370 11.554 10.182", "O 10.898 4.578 2.574", "O 7.309 2.364 4.921", "O 5.333 1.751 7.279", "O 6.906 6.665 12.542", "O 4.989 11.143 11.700", "O 12.205 5.755 5.090", "O 10.832 4.390 7.846", "O 0.692 6.012 10.511", "O 7.991 3.394 7.576", "O 5.893 10.490 7.924", "O 11.018 8.973 8.539", "O 9.296 10.234 2.367", "O 1.129 11.182 12.572", "O 11.920 11.759 9.682", "O 8.976 1.692 2.533", "O 2.456 5.441 0.027", "O 5.851 8.727 10.328", "O 8.737 5.778 8.629", "O 11.186 3.281 10.393", "O 1.135 0.955 5.136", "O 8.262 9.051 8.193", "O 10.444 0.936 5.460", "O 9.428 1.100 11.002", "O 5.781 0.098 2.279", "O 6.121 5.681 9.788", "O 2.898 0.190 3.260", "O 5.073 12.556 5.415", "O 3.223 2.790 4.485", "O 7.923 2.820 0.017", "O 3.291 12.295 7.700", "O 12.439 3.072 6.189", "O 1.675 5.078 6.292", "O 2.187 12.371 10.492", "O 10.066 10.739 6.875", "O 2.807 5.834 2.803", "O 3.611 9.218 3.323", "O 0.315 1.252 8.320", "O 8.224 9.065 5.421", "O 10.923 12.757 0.695", "O 3.300 6.805 9.259", "O 7.559 5.720 5.408", "O 6.675 2.486 9.884", "O 11.421 11.725 3.194", "O 5.902 2.954 2.539", "O 10.080 7.938 0.293", "O 7.585 0.374 7.246", "O 12.757 1.021 11.551", "O 2.575 10.645 5.565", "O 8.989 5.613 0.808", "O 10.004 7.197 6.200", "O 5.957 12.792 9.582", "O 2.926 1.126 12.467", "O 3.055 2.749 1.726", "O 1.116 10.405 2.851", "O 0.131 6.909 7.853", "O 4.710 3.825 11.902", "O 8.666 8.073 10.691", "O 0.176 6.964 2.691", "O 12.258 1.793 3.136", "O 10.663 3.097 0.161", "O 7.182 9.708 12.776", "O 11.815 9.038 4.724"], "greatest_shear_stress_from_being_held_cubic_GPa": 1.8}, "network_in_r²SCAN": {"percent_of_atoms_by_their_number_of_bonds": {"In": {"4": 2, "5": 36, "6": 60, "7": 2}, "Ga": {"4": 50, "5": 50}, "Zn": {"4": 64, "5": 36}, "O": {"3": 33, "4": 67}}, "bonds'_quartiles_Å": {"In–O": [2.12, 2.179, 2.247], "Ga–O": [1.849, 1.877, 1.94], "Zn–O": [1.956, 2.005, 2.069]}, "percent_of_linked_polyhedra_that_share": {"a corner": 74, "an edge": 25, "a face": 1}, "radius_of_a_cell's_widest_void_to_the_nuclei_Å": 2.8, "Bragg_strength": 0.13, "percent_of_crystal-like_atoms": 1, "mean_Bader_charges_e": {"In": 1.94, "Ga": 1.94, "Zn": 1.31, "O": -1.29}}, "edge_states_in_HSE06": {"highest_filled": {"atoms_that_it_is_spread_over": 11, "percent_on": {"In": 5, "Ga": 1, "Zn": 10, "O": 85}}, "lowest_empty": {"atoms_that_it_is_spread_over": 151, "percent_on": {"In": 35, "Ga": 6, "Zn": 8, "O": 51}}}, "warnings_on_these_values": ["permittivities: soft_polar_mode"], "values": {"gap, in eV": {"r²SCAN": 1.07, "TASK": 1.97, "HSE06": 2.12, "HISS": 3.01, "DD-PBE0": 2.9, "DD-RSH-CAM": 3.69, "G₀W₀ on r²SCAN": 2.48}, "valence edge against a reference at the O atoms, in eV": {"r²SCAN": -10.19, "TASK": -10.69, "HSE06": -10.98, "HISS": -11.98, "DD-PBE0": -11.46, "DD-RSH-CAM": -12.27}, "conduction edge against a reference at the O atoms, in eV": {"r²SCAN": -9.12, "TASK": -8.72, "HSE06": -8.86, "HISS": -8.97, "DD-PBE0": -8.56, "DD-RSH-CAM": -8.59}, "electron's effective mass, in m₀": {"r²SCAN": 0.207, "TASK": 0.258, "HSE06": 0.232}, "optical permittivity ε∞": {"r²SCAN": 4.34, "DD-PBE0": 3.93}, "ions' part of the static permittivity": {"r²SCAN": 10.0}, "density, in g/cm³": {"r²SCAN": 6.39}, "mean In–O bond, in Å": {"r²SCAN": 2.19}, "mean Ga–O bond, in Å": {"r²SCAN": 1.903}, "mean Zn–O bond, in Å": {"r²SCAN": 2.021}, "mean number of bonds of In": {"r²SCAN": 5.62}, "mean number of bonds of Ga": {"r²SCAN": 4.5}, "mean number of bonds of Zn": {"r²SCAN": 4.36}, "mean number of bonds of O": {"r²SCAN": 3.67}}, "ageing_in_r²SCAN": {"trials": 521, "of_which_lowered_the_cell": 2, "lower_forms_taken": 2, "each_cell's_fall_in_energy_eV": [0.22], "like_trials_afterwards_at_random_sites": 24, "falls_of_over_0.04_eV_in_those": []}, "note_on_the_runs": "A run of the ageing, or of its test, holds dozens to hundreds of relaxations, of which only the longest gives the steps and atoms below. A figure in a warning there is one run's.", "run_times": ["anneals by molecular dynamics, and relaxations with a learned potential, and not DFT, 7 runs (168 atoms): 155 to 1,189 s each on one shared H100.", "r²SCAN relaxation of the atoms and the volume, in our DFT code (168 atoms): 48 s on 16 vCPUs (AMD EPYC).", "r²SCAN relaxations that age the cell, in our DFT code, 2 runs (169 atoms): 563 to 1,213 s each on one H200.", "r²SCAN relaxation of the atoms and the volume, in our DFT code (168 atoms): 7 s on one H200.", "permittivities by perturbation theory, in r²SCAN and then DD-PBE0, in our DFT code (168 atoms): 176 s on one H200.", "single points in r²SCAN, TASK, HSE06, HISS, DD-PBE0, DD-RSH-CAM, with the search for lower states, in our DFT code (168 atoms): 189 s on one H200.", "G₀W₀ on r²SCAN, in our DFT code (168 atoms): 47 s on one H200.", "effective masses by perturbation theory, in r²SCAN, TASK and HSE06, in our DFT code (168 atoms): 27 s on one H200.", "r²SCAN relaxations that test the cell's ageing, in our DFT code (167 atoms): 98 s on one H200."]}